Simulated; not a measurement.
{"material": "amorphous SiO₂/largely crystalline HfO₂ with an oxide layer of 75% Na and 25% Sn", "family": "dipole layers between amorphous silica and largely crystalline hafnia", "design": {"dopant": "Sn", "codopant": "Na", "share": 75}, "added_cations_1e14_per_cm2": {"Na": 5.44, "Sn": 1.81}, "method": "Learned potentials made this structure. NEP89 quenched the two films, and PET-MAD relaxed them, and then, with every mass set to 25 u, melted the middle of the stack at 5000 K, held it at 3200 K for 4.5 ps, cooled it to 1400 K in 9 ps and then to 100 K, and relaxed it. r²SCAN at 500 eV (PAW, Γ point, dipole correction) then relaxed it for up to 12 steps, towards 0.12 eV/Å. Atoms tagged 0 stayed where the potentials put them, and those tagged 2 moved as one body. The undoped stacks' and crystalline oxides' values were calculated beforehand in the DFT code, with the same PAW files. A threshold shift is the vacuum step of a blank, which is the same stack with a layer of HfO₂, less this stack's.", "check_against_measurements": "This method missed its check: for six elements, differences between mean shifts were 0.32 V off, where 0.25 was allowed and predicting no change gives 0.44. That supports a large change's direction, and not its size. The other quantities are unchecked. No measured shift was compared for Na. No measured shift was compared for Sn.", "limits": "There is no silicon channel, gate metal or fixed charge, and the layer was put at the interface by hand. The potentials have no explicit long-range electrostatics. PET-MAD's energies favour large dipoles more than r²SCAN's do, so it probably exaggerates differences between layers. The slab's free faces can set its gap. The melt's height is fixed by an assumed volume for each oxide, which the added thickness mostly repeats.", "note": "This is one small glass. Its step scatters from glass to glass by 0.6 to 1.2 V, depending on the layer, so only the mean of many is a prediction. A state's shares are as the DFT code divides it among the atoms, and another division would give other shares.", "zero_of_the_shifts": "The blank only adds HfO₂ to HfO₂, which should shift nothing, yet its vacuum step lies 0.26 ± 0.05 V from that of the stack with no layer, for an unknown cause. So the zero of these shifts is unsure by about that much, and those from the blank were mostly more negative than the measured ones.", "threshold_shift_of_all_cells_V": {"mean": -1.238, "standard_error": 0.077, "cells": 121, "mean_from_the_stack_with_no_layer": -0.966}, "r2SCAN": {"vacuum_step_hafnia_less_silica_eV": -0.111, "slab_gap_eV": 3.036, "highest_filled_state_shares": {"O": 0.92, "Si": 0.0, "Hf": 0.04, "Na": 0.04, "Sn": 0.0}, "lowest_empty_state_shares": {"O": 0.55, "Si": 0.03, "Hf": 0.08, "Na": 0.03, "Sn": 0.31}, "threshold_shift_V": -1.155, "largest_force_left_eV_per_angstrom": 0.062, "dopants": {"Na": {"effective_coordination_number": 4.02, "oxygen_bond_angstrom": 2.362, "share_of_its_oxygens_on_Si": 0.61, "share_of_its_oxygens_on_Hf": 0.61}, "Sn": {"effective_coordination_number": 4.94, "oxygen_bond_angstrom": 2.034, "share_of_its_oxygens_on_Si": 0.18, "share_of_its_oxygens_on_Hf": 0.91}}, "Si_O_Si_bridges": 43, "oxygens_on_one_Si": 10, "O_O_bonds": 0}, "structure_from_the_learned_potentials": {"cell_angstrom": [10.5, 10.5, 28.0], "elements": "O O Si O O O O O O Si Si O Si Si Si O O O Si O O O Si O O O Si Si O O Si O O O Si O Si O O Si O O O O O Si O Si O Si Si O O Si Si Si O O O O O Si O O O O Si Si O O O O Hf O O Hf Hf O O Hf O O O Hf O O O O O O O O O Hf O O O Hf Hf O O Hf O Hf O O Hf O Hf O Hf O O O Hf O Hf Hf O O O O O Hf Hf O Hf Hf Hf Hf O O O O O O Hf O O O O Hf O O O Na Sn O O Na Na O Na Na O Sn O Na O", "tags": "011110111000001011111011111000010110111000100010011000110110111011010101211221211111222112112222112221111222212121111222221121121111112211222222111111111111111", "positions_angstrom": [[4.499, 5.243, 7.935], [2.09, 2.524, 9.398], [2.828, 3.343, 10.561], [4.035, 7.449, 14.452], [8.54, 8.48, 12.525], [5.368, 9.921, 7.765], [8.673, 3.398, 11.966], [6.695, 9.689, 11.127], [1.63, 8.685, 15.451], [0.792, 3.009, 8.586], [7.914, 2.068, 6.312], [8.447, 5.785, 8.445], [2.76, 0.124, 5.571], [0.438, 2.083, 5.801], [7.872, 5.895, 9.927], [2.792, 8.955, 5.158], [5.552, 3.541, 15.394], [7.409, 7.358, 10.416], [0.372, 4.304, 14.719], [9.191, 5.579, 10.859], [0.288, 7.481, 13.181], [0.823, 3.657, 5.416], [2.944, 9.124, 10.982], [5.998, 1.192, 9.751], [6.065, 7.696, 12.786], [8.427, 1.104, 10.646], [1.648, 1.141, 12.195], [3.788, 9.513, 7.959], [1.086, 4.467, 7.867], [6.609, 2.054, 5.306], [2.963, 7.455, 5.989], [6.526, 4.979, 9.889], [4.731, 3.863, 5.681], [6.536, 1.45, 12.486], [4.935, 5.041, 9.518], [4.02, 1.155, 5.153], [2.807, 6.196, 11.144], [2.854, 6.054, 12.71], [3.867, 9.023, 12.295], [8.201, 5.135, 6.988], [9.337, 1.757, 5.558], [6.716, 5.608, 6.419], [0.153, 1.669, 11.871], [8.079, 3.522, 7.016], [2.84, 0.066, 7.19], [6.01, 0.874, 8.181], [4.243, 6.255, 10.352], [5.057, 2.26, 5.839], [9.622, 5.495, 6.218], [9.441, 2.288, 10.993], [6.848, 0.815, 11.096], [3.342, 8.028, 7.466], [1.396, 0.926, 5.111], [5.08, 5.308, 6.406], [9.246, 7.459, 13.622], [9.332, 4.863, 12.318], [7.493, 1.018, 7.502], [1.797, 10.262, 11.298], [4.358, 3.659, 10.158], [1.676, 6.366, 6.005], [9.364, 4.133, 15.299], [4.844, 8.535, 13.584], [10.03, 2.978, 9.63], [4.261, 6.503, 5.608], [3.593, 9.54, 9.578], [8.564, 5.942, 13.306], [0.707, 5.04, 6.355], [7.118, 8.283, 11.714], [0.707, 1.94, 7.383], [2.712, 2.35, 11.858], [5.08, 1.998, 7.452], [5.412, 9.692, 14.494], [9.016, 4.741, 21.35], [5.445, 2.201, 18.843], [7.191, 10.195, 17.173], [3.764, 2.154, 22.456], [7.264, 2.155, 22.458], [1.785, 0.722, 13.74], [5.513, 6.103, 22.83], [2.188, 9.065, 17.302], [2.13, 10.15, 19.229], [5.506, 7.511, 19.075], [7.198, 5.061, 17.146], [8.815, 8.953, 16.845], [0.26, 8.877, 21.074], [9.017, 3.298, 22.88], [3.764, 8.876, 21.071], [9.374, 0.129, 15.388], [10.354, 2.433, 17.672], [3.768, 6.155, 20.872], [8.956, 4.958, 19.194], [0.324, 4.973, 17.354], [7.258, 8.875, 21.072], [9.009, 9.989, 21.357], [7.262, 6.156, 20.872], [9.01, 0.855, 22.83], [2.048, 4.947, 19.255], [2.03, 7.17, 14.256], [5.512, 9.993, 21.36], [7.268, 3.626, 21.064], [2.013, 3.296, 22.873], [0.393, 0.761, 18.706], [0.092, 9.431, 17.645], [5.448, 3.68, 17.333], [7.021, 7.702, 17.031], [0.264, 6.157, 20.87], [5.517, 4.743, 21.349], [5.513, 0.858, 22.836], [0.261, 7.4, 22.46], [8.972, 0.149, 19.222], [3.762, 7.401, 22.46], [5.529, 10.193, 19.227], [9.008, 8.544, 22.884], [5.504, 4.999, 19.144], [8.97, 3.928, 17.309], [3.836, 7.749, 17.219], [7.194, 6.369, 18.681], [0.262, 2.153, 22.454], [2.012, 6.101, 22.826], [3.766, 3.625, 21.062], [2.012, 0.854, 22.827], [0.26, 0.906, 20.871], [3.663, 4.944, 17.229], [7.15, 1.003, 18.742], [7.259, 7.4, 22.461], [1.663, 0.678, 16.904], [1.936, 3.594, 17.677], [2.012, 9.988, 21.355], [5.483, 8.905, 17.595], [3.734, 6.322, 18.699], [1.833, 7.425, 18.588], [1.998, 2.223, 19.115], [3.63, 2.505, 17.138], [9.073, 7.417, 18.366], [3.77, 0.906, 20.873], [2.012, 8.544, 22.883], [3.716, 1.13, 18.69], [1.207, 2.983, 15.251], [7.26, 0.906, 20.874], [0.264, 3.626, 21.06], [5.509, 8.547, 22.889], [2.016, 4.74, 21.349], [9.013, 6.103, 22.828], [5.515, 3.3, 22.875], [8.882, 7.841, 15.124], [6.868, 6.295, 15.231], [0.208, 6.316, 18.82], [2.131, 7.682, 10.782], [3.968, 10.256, 17.182], [3.662, 4.539, 14.723], [7.395, 0.111, 14.196], [2.08, 4.807, 10.634], [6.915, 3.183, 13.715], [10.467, 8.627, 11.158], [0.209, 4.462, 13.067], [0.601, 0.992, 15.319], [1.418, 5.501, 15.087], [4.256, 1.054, 15.224], [7.552, 2.529, 17.524]]}, "structure_after_r2SCAN": {"cell_angstrom": [10.5, 10.5, 28.0], "elements": "O O Si O O O O O O Si Si O Si Si Si O O O Si O O O Si O O O Si Si O O Si O O O Si O Si O O Si O O O O O Si O Si O Si Si O O Si Si Si O O O O O Si O O O O Si Si O O O O Hf O O Hf Hf O O Hf O O O Hf O O O O O O O O O Hf O O O Hf Hf O O Hf O Hf O O Hf O Hf O Hf O O O Hf O Hf Hf O O O O O Hf Hf O Hf Hf Hf Hf O O O O O O Hf O O O O Hf O O O Na Sn O O Na Na O Na Na O Sn O Na O", "tags": "011110111000001011111011111000010110111000100010011000110110111011010101211221211111222112112222112221111222212121111222221121121111112211222222111111111111111", "positions_angstrom": [[4.499, 5.243, 7.935], [2.088, 2.53, 9.396], [2.806, 3.393, 10.547], [4.101, 7.312, 14.36], [8.587, 8.535, 12.393], [5.368, 9.921, 7.765], [8.682, 3.43, 11.946], [6.666, 9.69, 11.038], [1.766, 8.808, 15.208], [0.792, 3.009, 8.586], [7.914, 2.068, 6.312], [8.447, 5.785, 8.445], [2.76, 0.124, 5.571], [0.438, 2.083, 5.801], [7.87, 5.894, 9.921], [2.792, 8.955, 5.158], [5.67, 3.792, 15.204], [7.369, 7.344, 10.388], [0.411, 4.449, 14.632], [9.21, 5.566, 10.797], [0.343, 7.561, 12.969], [0.823, 3.657, 5.416], [2.98, 9.168, 11.006], [5.96, 1.219, 9.736], [6.138, 7.737, 12.785], [8.363, 1.145, 10.641], [1.618, 1.226, 12.216], [3.788, 9.513, 7.959], [1.086, 4.467, 7.867], [6.609, 2.054, 5.306], [2.963, 7.455, 5.989], [6.532, 4.958, 9.884], [4.731, 3.863, 5.681], [6.404, 1.428, 12.462], [4.943, 5.05, 9.514], [4.02, 1.155, 5.153], [2.811, 6.235, 11.064], [2.877, 6.016, 12.617], [3.892, 9.006, 12.328], [8.201, 5.135, 6.988], [9.337, 1.757, 5.558], [6.716, 5.608, 6.419], [0.129, 1.657, 11.765], [8.079, 3.522, 7.016], [2.84, 0.066, 7.19], [6.01, 0.874, 8.181], [4.265, 6.294, 10.307], [5.057, 2.26, 5.839], [9.622, 5.495, 6.218], [9.406, 2.31, 10.956], [6.797, 0.814, 11.084], [3.342, 8.028, 7.466], [1.396, 0.926, 5.111], [5.08, 5.308, 6.406], [9.322, 7.533, 13.479], [9.377, 4.893, 12.268], [7.493, 1.018, 7.502], [1.88, 10.332, 11.361], [4.349, 3.683, 10.168], [1.676, 6.366, 6.005], [9.387, 4.187, 15.117], [4.889, 8.485, 13.604], [9.998, 2.983, 9.582], [4.261, 6.503, 5.608], [3.599, 9.574, 9.578], [8.629, 6.012, 13.212], [0.707, 5.04, 6.355], [7.143, 8.318, 11.664], [0.707, 1.94, 7.383], [2.671, 2.443, 11.865], [5.08, 1.998, 7.452], [5.365, 9.61, 14.61], [9.025, 4.822, 21.128], [5.435, 2.267, 18.686], [7.168, 10.326, 16.92], [3.773, 2.236, 22.234], [7.273, 2.236, 22.236], [1.645, 0.916, 13.776], [5.522, 6.185, 22.608], [2.2, 9.155, 17.09], [2.129, 10.244, 19.02], [5.532, 7.597, 18.822], [7.267, 5.166, 16.956], [8.825, 9.076, 16.634], [0.269, 8.959, 20.852], [9.026, 3.38, 22.658], [3.773, 8.958, 20.849], [9.304, 0.19, 15.195], [10.164, 2.255, 17.197], [3.777, 6.236, 20.65], [8.976, 4.999, 18.982], [0.322, 4.927, 17.198], [7.267, 8.957, 20.85], [9.018, 10.071, 21.135], [7.271, 6.238, 20.65], [9.018, 0.936, 22.608], [2.09, 5.059, 19.029], [2.058, 7.274, 14.071], [5.521, 10.074, 21.138], [7.277, 3.708, 20.842], [2.022, 3.378, 22.651], [0.393, 0.819, 18.497], [0.114, 9.522, 17.417], [5.524, 3.745, 17.146], [7.077, 7.807, 16.81], [0.273, 6.239, 20.648], [5.526, 4.824, 21.127], [5.522, 0.94, 22.614], [0.27, 7.481, 22.238], [8.963, 0.192, 18.987], [3.771, 7.482, 22.238], [5.554, 10.25, 19.0], [9.017, 8.626, 22.662], [5.522, 5.081, 18.904], [8.935, 3.978, 17.106], [3.838, 7.841, 17.012], [7.226, 6.484, 18.473], [0.271, 2.235, 22.232], [2.021, 6.182, 22.604], [3.775, 3.706, 20.84], [2.021, 0.936, 22.605], [0.269, 0.988, 20.649], [3.689, 5.056, 17.001], [7.123, 1.06, 18.54], [7.268, 7.482, 22.239], [1.712, 0.748, 16.691], [2.084, 3.756, 17.385], [2.021, 10.07, 21.133], [5.494, 8.994, 17.31], [3.763, 6.43, 18.489], [1.82, 7.489, 18.334], [1.942, 2.35, 18.794], [3.724, 2.586, 16.9], [9.116, 7.481, 18.172], [3.779, 0.988, 20.651], [2.021, 8.625, 22.661], [3.701, 1.228, 18.483], [1.303, 3.197, 15.214], [7.268, 0.988, 20.652], [0.273, 3.708, 20.838], [5.518, 8.629, 22.667], [2.025, 4.822, 21.127], [9.022, 6.184, 22.606], [5.524, 3.382, 22.653], [9.027, 7.882, 14.994], [6.959, 6.299, 15.042], [0.228, 6.355, 18.603], [2.159, 7.742, 10.757], [3.966, 10.346, 17.014], [3.858, 4.88, 14.55], [7.086, 0.56, 14.534], [2.072, 4.865, 10.516], [6.678, 3.376, 13.31], [10.488, 8.891, 11.099], [0.283, 4.516, 12.965], [0.405, 1.276, 15.362], [1.332, 5.732, 15.001], [3.755, 0.973, 15.053], [7.467, 2.63, 17.33]]}, "run_times": ["melt and quench of 2 cells with the learned potential PET-MAD, 64 runs (159 atoms): 3,221 to 5,228 s each on 4 vCPUs (AMD EPYC, Intel Xeon).", "r²SCAN relaxation, 124 runs (159 atoms): 97 to 925 s each on 16 vCPUs (AMD EPYC, Intel Xeon).", "HSE06 single point, 4 runs (159 atoms): 355 to 766 s each on 16 vCPUs (AMD EPYC, Intel Xeon)."]}